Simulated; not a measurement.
{"formula": "BaZn3Sn4O12", "space_group": "Im-3", "property": "phonon spectrum", "method": {"name": "harmonic phonons by finite displacements in r²SCAN", "program": "The DFT code for the forces and phonopy 4.13 for the interpolation, with our own scripts for the force constants and sums", "known_error": "In our tests of r²SCAN on insulators without moments, the highest optical frequency at Γ, without any longitudinal shift, was typically 1.3% from the measured one (91 crystals) and the entropy at 298 K 1.2% (62), with nine in ten within about 6 and 4%, but one soft polar mode was 30% too low."}, "notes": ["The force constants are from frozen waves at 3 distinct wavevectors, on a superlattice that is at least 13 Å across.", "The LO–TO splitting is from Born charges and ε∞ found by perturbation theory with r²SCAN.", "The optical frequencies at Γ are without the shift of the longitudinal modes.", "The sums over the modes are given whether or not the crystal survives to each temperature, and leave out anharmonicity and thermal expansion.", "An instability between the calculated wavevectors could be missed, as could a weak one to a uniform strain.", "The Debye temperature is that of a Debye spectrum with the same mean frequency, and can lie far from the usual one, which rests on the sound waves.", "The dispersion's lines are in the reciprocal axes of the conventional cell, and run from Γ up to the wave that doubles the primitive cell. A point with * is interpolated, which is least sure for the lowest branches, and can make a real mode imaginary. At ζ = 0 the longitudinal modes have their shift for that direction.", "The values leave out spin–orbit coupling.", "The remaining notes are on the crystal's structure and ground state.", "The gap of an oxide of Zn, Cd, In or tetravalent Sn in r²SCAN is often half the real one."], "structure": {"cell": {"a": 7.794}, "sites": [["Ba", "2a", 0, 0, 0], ["Zn", "6b", 0, 0.5, 0.5], ["Sn", "8c", 0.25, 0.25, 0.25], ["O", "24g", 0, 0.1814, 0.3104]], "relaxed_in": "r²SCAN", "starting_structure": "a calculated one from the Alexandria database"}, "values": {"has_imaginary_modes": false, "highest_frequency_cm-1": 689, "optical_frequencies_at_gamma_cm-1": [54, 54, 54, 123, 123, 123, 136, 136, 137, 137, 137, 154, 175, 175, 175, 235, 235, 235, 243, 243, 243, 257, 257, 257, 287, 287, 294, 294, 294, 316, 316, 316, 338, 338, 338, 399, 453, 453, 453, 470, 470, 470, 474, 487, 487, 487, 541, 541, 555, 583, 583, 615, 615, 615, 674, 674, 674], "highest_longitudinal_frequency_at_gamma_cm-1": 689, "frequencies_at_zone_boundary_cm-1": {"N": [62, 70, 72, 86, 97, 101, 116, 124, 128, 139, 144, 145, 165, 174, 185, 186, 186, 193, 201, 214, 216, 234, 235, 237, 242, 251, 259, 268, 273, 278, 280, 289, 314, 325, 342, 350, 356, 378, 409, 432, 442, 450, 454, 455, 487, 515, 515, 519, 538, 541, 542, 549, 563, 577, 595, 596, 680, 680, 682, 686], "H": [74, 74, 74, 110, 110, 110, 122, 122, 122, 136, 136, 136, 163, 163, 163, 200, 200, 200, 228, 229, 229, 229, 236, 236, 251, 251, 251, 251, 251, 251, 290, 290, 290, 340, 340, 340, 344, 344, 411, 411, 411, 431, 469, 469, 492, 492, 492, 512, 557, 557, 577, 577, 577, 607, 607, 607, 658, 658, 658, 685]}, "dispersion_cm-1": {"(ζ, 0, 0)": {"ζ = 0": [0, 0, 0, 54, 54, 68, 123, 123, 123, 136, 136, 137, 137, 139, 154, 175, 175, 177, 235, 235, 235, 243, 243, 245, 257, 257, 276, 287, 287, 294, 294, 312, 316, 316, 338, 338, 338, 363, 399, 453, 453, 469, 470, 470, 474, 487, 487, 487, 526, 541, 541, 555, 583, 583, 615, 615, 674, 674, 674, 689], "ζ = 1/2*": [59, 61, 71, 75, 80, 119, 123, 127, 132, 135, 139, 141, 149, 153, 163, 174, 201, 202, 203, 210, 234, 235, 237, 242, 249, 256, 262, 274, 277, 278, 283, 289, 300, 332, 334, 349, 354, 357, 413, 427, 443, 443, 466, 473, 478, 480, 520, 528, 532, 542, 546, 548, 572, 596, 600, 609, 673, 675, 675, 684], "ζ = 1": [74, 74, 74, 110, 110, 110, 122, 122, 122, 136, 136, 136, 163, 163, 163, 200, 200, 200, 228, 229, 229, 229, 236, 236, 251, 251, 251, 251, 251, 251, 290, 290, 290, 340, 340, 340, 344, 344, 411, 411, 411, 431, 469, 469, 492, 492, 492, 512, 557, 557, 577, 577, 577, 607, 607, 607, 658, 658, 658, 685]}, "(ζ, ζ, 0)": {"ζ = 0": [0, 0, 0, 54, 54, 68, 123, 123, 123, 136, 136, 137, 137, 139, 154, 175, 175, 177, 235, 235, 235, 243, 243, 245, 257, 257, 276, 287, 287, 294, 294, 312, 316, 316, 338, 338, 338, 363, 399, 453, 453, 469, 470, 470, 474, 487, 487, 487, 526, 541, 541, 555, 583, 583, 615, 615, 674, 674, 674, 689], "ζ = 1/4*": [47, 52, 61, 71, 72, 95, 121, 123, 128, 133, 137, 140, 145, 156, 168, 172, 174, 188, 219, 225, 231, 238, 241, 245, 255, 255, 264, 277, 278, 284, 295, 301, 311, 320, 340, 350, 355, 358, 405, 445, 445, 456, 457, 467, 476, 499, 504, 511, 534, 540, 542, 550, 568, 585, 602, 609, 676, 677, 681, 687], "ζ = 1/2": [62, 70, 72, 86, 97, 101, 116, 124, 128, 139, 144, 145, 165, 174, 185, 186, 186, 193, 201, 214, 216, 234, 235, 237, 242, 251, 259, 268, 273, 278, 280, 289, 314, 325, 342, 350, 356, 378, 409, 432, 442, 450, 454, 455, 487, 515, 515, 519, 538, 541, 542, 549, 563, 577, 595, 596, 680, 680, 682, 686]}, "(ζ, ζ, ζ)": {"ζ = 0": [0, 0, 0, 54, 54, 68, 123, 123, 123, 136, 136, 137, 137, 139, 154, 175, 175, 177, 235, 235, 235, 243, 243, 245, 257, 257, 276, 287, 287, 294, 294, 312, 316, 316, 338, 338, 338, 363, 399, 453, 453, 469, 470, 470, 474, 487, 487, 487, 526, 541, 541, 555, 583, 583, 615, 615, 674, 674, 674, 689], "ζ = 1/2*": [72, 72, 72, 111, 111, 111, 116, 116, 116, 123, 123, 151, 186, 186, 186, 197, 197, 197, 208, 208, 208, 217, 238, 238, 253, 253, 253, 263, 263, 269, 269, 269, 336, 336, 336, 373, 373, 373, 406, 443, 443, 443, 447, 462, 462, 514, 514, 514, 554, 554, 554, 565, 565, 565, 567, 567, 678, 689, 689, 689], "ζ = 1": [74, 74, 74, 110, 110, 110, 122, 122, 122, 136, 136, 136, 163, 163, 163, 200, 200, 200, 228, 229, 229, 229, 236, 236, 251, 251, 251, 251, 251, 251, 290, 290, 290, 340, 340, 340, 344, 344, 411, 411, 411, 431, 469, 469, 492, 492, 492, 512, 557, 557, 577, 577, 577, 607, 607, 607, 658, 658, 658, 685]}}, "density_of_states": {"bin_width_cm-1": 40, "percent_of_modes": [0, 6, 5, 11, 7, 9, 11, 5, 7, 1, 4, 6, 5, 7, 6, 1, 3, 3]}, "mean_frequency_cm-1": 330, "mean_frequency_by_element_cm-1": {"Ba": 142, "Zn": 160, "Sn": 212, "O": 428}, "debye_temperature_of_the_mean_frequency_K": 633, "widest_gap_cm-1": 43, "branch_groups": [{"branches": 38, "range_cm-1": [0, 378], "kinetic_energy_percent": {"O": 40, "Sn": 30, "Zn": 23}}, {"branches": 18, "range_cm-1": [399, 615], "kinetic_energy_percent": {"O": 95}}, {"branches": 4, "range_cm-1": [658, 689], "kinetic_energy_percent": {"O": 96}}], "zero_point_energy_meV_per_atom": 61.4, "vibrational_free_energy_meV_per_atom": {"50 K": 61, "100 K": 59, "200 K": 50, "298 K": 32, "600 K": -60, "1000 K": -237}, "vibrational_entropy_J_per_K_mol_atoms": {"50 K": 1.4, "100 K": 5.3, "200 K": 13.8, "298 K": 20.9, "600 K": 36.2, "1000 K": 48.4}, "isochoric_heat_capacity_J_per_K_mol_atoms": {"50 K": 3.2, "100 K": 8.5, "200 K": 16.0, "298 K": 19.7, "600 K": 23.4, "1000 K": 24.3}, "isochoric_specific_heat_at_298_K_J_per_g_K": 0.394, "mean_on_site_force_constant_N_per_m": {"Ba": 183, "Zn": 133, "Sn": 398, "O": 196}, "rms_displacement_along_one_axis_at_298_K_Å": {"Ba": 0.062, "Zn": 0.103, "Sn": 0.055, "O": 0.078}, "rms_displacement_along_one_axis_at_0_K_Å": {"Ba": 0.031, "Zn": 0.047, "Sn": 0.029, "O": 0.055}}, "ground_state": {"method": "r²SCAN", "program": "dft", "energy_above_hull_meV_per_atom": 79, "magnetic_order": "none"}, "notes_on_the_results": {"notes": ["The zone's boundary is listed only where a wave doubles the cell. The softest mode there has 86% of its kinetic energy on Zn and 10% on Sn, and moves the atoms mostly across the wavevector. Zn moves furthest."]}, "run_times": {"this_property": ["r²SCAN single point (20 atoms, 128 k-points): 26 s on 4 vCPUs (Intel Xeon).", "r²SCAN single point, 28 runs: from 8 s (20 atoms, 128 k-points) to 59 s (40 atoms, 64 k-points) on 16 vCPUs, summing to 14 min.", "r²SCAN DFPT permittivity and Born charges with their ground state (20 atoms, 4×4×4 k-mesh, further k-points of its own for the field's response): 25 s on 16 vCPUs (Intel Xeon).", "phonopy, phonon spectrum and thermal properties from given force constants (20 atoms): 3 s on 4 vCPUs (AMD EPYC).", "phonopy, phonon density of states from given force constants (20 atoms): 2 s on 4 vCPUs (AMD EPYC).", "phonopy, phonon dispersion from given force constants (20 atoms): 1 s on 4 vCPUs (AMD EPYC).", "Together these used 3.8 vCPU-hours."]}}